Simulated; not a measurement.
{"formula": "C6H6N2O2", "space_group": "P2_1/c", "property": "orbital make-up of the electronic states", "method": {"name": "r²SCAN+rVV10, with Löwdin's projections of the states", "program": "our DFT code", "known_error": "In our tests on 61 crystals, our DFT code and VASP agreed within 0.05 eV on a centre and 1 point on a share nine times in ten, but another choice of orbitals often changes a share by 10 to 60% of itself, and typically moves a centre by 0.1 eV, or by 0.3 for an early metal's d and 0.7 for a metal's p."}, "notes": ["Our DFT code projects the states on free atoms' orbitals, made orthogonal by Löwdin's method, and our own script averages over energy, so counts and shares are approximate.", "A shell's centre is the mean energy of the middle 80% of its filled states, over all its element's atoms, and its marks are the means around their 10% and 90% points. Its count includes its share of the bonds, so a formally empty shell has one too.", "Energies are from the valence-band top, and states are counted down to −12 eV. A shell may have gaps between its marks, so its centre is a mean and needn't be a level. Weight in a distant band can pull a mark far out, and the centre too.", "The shares of the highest filled and the lowest empty state are means over any states that are degenerate with them. Those within 0.3 eV can differ, since a flatter band nearby can outweigh that state.", "The rest of the states lies in shells that aren't named, such as most elements' outer s, or in no orbital, as between the atoms.", "The remaining notes are on the crystal's structure and ground state.", "In a crystal of molecules, the gap in r²SCAN+rVV10 was typically 35 to 45% narrower than by G₀W₀ in our tests."], "caution": "Some of these results are doubtful; see the notes after them.", "values": {"filled_shells": {"C 2p": {"electrons_per_atom": 2.5, "centre_eV": -5.43, "lower_mark_eV": -9.8, "upper_mark_eV": -1.5}, "H 1s": {"electrons_per_atom": 0.6, "centre_eV": -6.89, "lower_mark_eV": -10.4, "upper_mark_eV": -4.0}, "O 2p": {"electrons_per_atom": 4.7, "centre_eV": -2.86, "lower_mark_eV": -6.8, "upper_mark_eV": -0.7}, "N 2p": {"electrons_per_atom": 3.8, "centre_eV": -5.83, "lower_mark_eV": -10.2, "upper_mark_eV": -0.8}}, "shares_within_0.3_eV_of_the_valence_band_top_percent": {"C 2p": 49, "N 2p": 45, "O 2p": 5, "the rest": 1}, "shares_within_0.3_eV_of_the_conduction_band_bottom_percent": {"C 2p": 75, "N 2p": 11, "O 2p": 8, "the rest": 4}, "shares_of_the_highest_filled_state_percent": {"C 2p": 49, "N 2p": 47, "O 2p": 3, "the rest": 1}, "shares_of_the_lowest_empty_state_percent": {"C 2p": 75, "N 2p": 12, "O 2p": 8, "the rest": 5}}, "structure": {"cell": {"a": 7.332, "b": 12.139, "c": 6.617, "beta": 109.18}, "sites": [["C", "4e", 0.026, 0.1919, 0.3668], ["C", "4e", 0.0653, 0.7062, 0.6399], ["C", "4e", 0.087, 0.5994, 0.1813], ["C", "4e", 0.2633, 0.6979, 0.6926], ["C", "4e", 0.3564, 0.5867, 0.704], ["C", "4e", 0.3734, 0.7027, 0.23], ["H", "4e", 0.0183, 0.1306, 0.897], ["H", "4e", 0.029, 0.5185, 0.1913], ["H", "4e", 0.1803, 0.1841, 0.4051], ["H", "4e", 0.3608, 0.5313, 0.2507], ["H", "4e", 0.3655, 0.1236, 0.2064], ["H", "4e", 0.3755, 0.2272, 0.733], ["O", "4e", 0.2505, 0.5038, 0.6836], ["O", "4e", 0.4634, 0.0847, 0.7682], ["N", "4e", 0.2789, 0.6057, 0.2242], ["N", "4e", 0.4376, 0.1983, 0.2291]], "relaxed_in": "r²SCAN+rVV10", "starting_structure": "a measured one from the Crystallography Open Database"}, "ground_state": {"method": "r²SCAN+rVV10", "program": "our DFT code", "energy_above_hull_meV_per_atom": 158, "magnetic_order": "none"}, "notes_on_the_results": {"notes": ["What a shell has below the lowest energy that is counted, as in the 2s bands of N, O and F, is left out, so its count can be short. That limit may run through a band here, so the marks and centres of H 1s and N 2p may depend on it.", "The remaining notes are on the crystal's structure and ground state.", "Its volume ends 6% smaller than in the measured structure from which it began. The calculation leaves out thermal and zero-point expansion.", "Learned potentials relaxed some other structures of this formula and put them higher, and DFT didn't calculate them, so one may still be lower."]}, "run_times": {"this_property": ["Our DFT code, r²SCAN+rVV10 single point with density of states (64 atoms, 48 k-points, 360-point k-mesh for the density of states): 2.8 min on 16 vCPUs (Intel Xeon)."]}}